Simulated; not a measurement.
{"formula": "LiCa3OsO6", "space_group": "R-3c", "property": "the elastic constants, and the bulk, shear and Young's moduli, in HSE06+D3", "method": {"name": "small strains in HSE06, starting from the crystal as relaxed in HSE06+D3", "program": "dft", "run_in": "HSE06+D3", "as_run": ["The DFT code strained the relaxed crystal in HSE06+D3. Its stresses aren't corrected for its coarse k-mesh, since we make no such correction for a magnetic insulator."], "in_general": "The crystal is relaxed in HSE06, with D3 dispersion if its ground state is in HSE06+D3 or has layers, chains or molecules, and strained slightly along each independent direction, in its magnetic order. Each cell's atoms are relaxed on a coarse k-mesh, and r²SCAN's change of stress on a fine one corrects for that, except in magnetic, correlated or nearly gapless insulators. The moduli are Hill's means at 0 K. The DFT code relaxes the crystal and each strained cell's atoms, and gives the stresses. Our own scripts combine them and fit the constants."}, "notes": ["The DFT code strained the relaxed crystal in HSE06+D3. Its stresses aren't corrected for its coarse k-mesh, since we make no such correction for a magnetic insulator."], "values": {"bulk_modulus_in_HSE06+D3_in_GPa": 121, "shear_modulus_in_HSE06+D3_in_GPa": 68, "Young's_modulus_in_HSE06+D3_in_GPa": 171}, "structure": {"cell": {"a": 9.15, "c": 10.598}, "sites": [["Li", "6a", 0, 0, 0.25], ["Ca", "18e", 0.3559, 0, 0.25], ["Os", "6b", 0, 0, 0], ["O", "36f", 0.0281, 0.1844, 0.3929]], "relaxed_in": "HSE06+D3", "starting_structure": "a measured one from the Crystallography Open Database"}, "notes_on_the_results": {"notes": ["Elastic constants in GPa (atoms relaxed under strains of about 1%, x along a and y in the plane of a and b): C₁₁ = 209, C₁₂ = 95.4, C₁₃ = 61.1, C₃₃ = 235, C₄₄ = 70.2, C₁₄ = 1.2.", "A polycrystal, by Hill's mean: bulk modulus 121 GPa, shear modulus 67.6 GPa, Young's modulus 171 GPa, Poisson's ratio 0.26."]}, "run_times": {"this_calculation": ["HSE06+D3 relaxation in a fixed cell for the elastic constants, 5 runs (22 atoms, 3×3×3 k-mesh, spin-polarised): from 59 s to 2.1 min (both of those: 4 steps) on 16 vCPUs, summing to 8.1 min."]}}